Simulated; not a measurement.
{"formula": "C8H10CdCl2N4", "space_group": "Pc", "property": "surface energy and band edges", "of": {"face": "(0 1 0)", "termination": "2 H, with half a plane of H at 0.37 Å, 2 C at 0.80 Å, N (out of C2N2) at 0.90 Å, H at 1.14 Å, CN at 1.90 Å, CH (out of C3NH) at 2.10 Å, half a plane of H at 2.36 Å, C2N (out of C3NH) at 2.61 Å, H at 3.41 Å, C2N (out of C2N2) at 3.72 Å, 2 Cl at 3.96 Å, half a plane of H at 4.31 Å, 2 H at 4.48 Å and 2 Cd at 5.21 Å beneath it as cut"}, "method": {"name": "r²SCAN+rVV10 on a slab", "program": "dft"}, "notes": ["The cut isn't flat, but goes round some atoms.", "The cut breaks 2.1 Cd–N (2.24 Å) bonds per nm², for the two new faces together.", "The slab is bare and stoichiometric. A learned potential (PET-OMat) chose its cut and starting positions, from which r²SCAN+rVV10 relaxed it, with its middle held.", "The remaining notes are on the crystal's structure and ground state.", "The gap in r²SCAN+rVV10 is typically 20 to 30% too narrow, by our tests."], "caution": "Some of these results are doubtful; see the notes after them.", "values": {"surface_energy_J_per_m2": null, "ionisation_energy_eV": null, "electron_affinity_eV": null}, "structure": {"cell": {"a": 8.239, "b": 5.765, "c": 12.802, "beta": 112.96}, "sites": [["Cd", "2a", -0.0042, 0.0035, -0.0039], ["C", "2a", 0.0728, 0.4614, 0.8681], ["C", "2a", 0.1992, 0.2331, 0.2818], ["C", "2a", 0.3087, 0.2602, 0.9583], ["C", "2a", 0.3587, 0.4459, 0.9116], ["C", "2a", 0.6065, 0.4206, 0.2337], ["C", "2a", 0.6656, 0.2342, 0.3043], ["C", "2a", 0.7518, 0.2495, 0.6778], ["C", "2a", 0.8937, 0.4478, 0.3264], ["N", "2a", 0.1307, 0.2703, 0.9305], ["N", "2a", 0.2091, 0.4295, 0.355], ["N", "2a", 0.7511, 0.4465, 0.7485], ["N", "2a", 0.8444, 0.252, 0.3614], ["H", "2a", 0.0672, 0.1601, 0.2513], ["H", "2a", 0.2259, 0.2931, 0.2093], ["H", "2a", 0.2946, 0.1013, 0.328], ["H", "2a", 0.3886, 0.1229, 0.0105], ["H", "2a", 0.4849, 0.4952, 0.9118], ["H", "2a", 0.4774, 0.4722, 0.175], ["H", "2a", 0.5932, 0.0895, 0.3181], ["H", "2a", 0.6275, 0.157, 0.6542], ["H", "2a", 0.7675, 0.3123, 0.6019], ["H", "2a", 0.8596, 0.1334, 0.7243], ["Cl", "2a", 0.239, 0.2146, 0.6327], ["Cl", "2a", 0.7688, 0.2193, 0.031]], "relaxed_in": "r²SCAN+rVV10", "starting_structure": "a measured one from the Crystallography Open Database", "slab": {"atoms": 150, "thickness_A": 17.3, "surface_cell": {"a": 8.24, "b": 12.23, "gamma": 74.6}}}, "ground_state": {"method": "r²SCAN+rVV10", "program": "dft", "energy_above_hull_meV_per_atom": 193, "magnetic_order": "none"}, "notes_on_the_results": {"notes": ["More than 3.5 Å below the face, neighbouring atoms move 0.9 Å against each other as the slab relaxes, so it may no longer be a piece of this crystal. So its figures are unreliable, and none is given as a value.", "The remaining notes are on the crystal's structure and ground state.", "The crystal's relaxation moved far from the starting structure.", "Its volume ends 6% smaller and its cell's c ends 16% shorter than in the measured structure from which it began. The calculation leaves out thermal and zero-point expansion."], "on_the_method": {"known_error": "None applies, since it gives no value."}}, "run_times": {"this_property": ["The learned potential PET-OMat, first guess at the structure, which DFT may not use (50 atoms): 18 s on 4 vCPUs (Intel Xeon).", "The learned potential PET-OMat, screening and relaxations of candidate slabs, 9 runs: from 11 s (at most 128 atoms) to 17 min (at most 200 atoms, 9 faces) on 16 vCPUs, summing to 60 min.", "r²SCAN+rVV10 single point, 21 runs: from 11 s (50 atoms, 30 k-points) to 8.7 min (200 atoms, 40 k-points, cell with vacuum) on 16 vCPUs, summing to 35 min.", "r²SCAN+rVV10 relaxation in a fixed cell, 2 runs (150 atoms, 4 k-points, cell with vacuum): 2.5 min (15 steps) and 3.6 min (21 steps) on 16 vCPUs (AMD EPYC).", "r²SCAN+rVV10 single point with band energies (50 atoms, 12 k-points, bands at 1 k-point): 8 s on 16 vCPUs (AMD EPYC).", "HSE06 single point with band energies (50 atoms, 12 k-points, bands at 2 k-points): 29 s on 16 vCPUs (AMD EPYC).", "Together these used 27 vCPU-hours.", "These runs were for 7 cuts of its faces together."]}}